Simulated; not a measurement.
{"defect": "a vacancy of O", "passivant": "F", "place": "0.8 Å into the Si from interface 1, Si(001) under SiO₂", "stack": "SiO₂ on Si(001) (model 2)", "series": ["the passivants of one O vacancy (at O238, a vacancy of O) in a stack of SiO₂ on Si(001) (model 2), by the passivant"], "model": "The clean cell has 257 atoms and is 12.2 × 12.2 Å in the plane. It repeats 18 Å of Si and 12 Å of amorphous SiO₂, with no vacuum. In the plane the Si has r²SCAN's lattice constant (a = 5.444 Å). The film is one small, fully bonded network of about 2.2 g/cm³, which stands in for the glass. The channel's atoms with one, two and three bonds to O number 5, 4 and 3 at interface 1, and 3, 4 and 5 at interface 2. The cell is one of 48 networks that were annealed by switching bonds under a model of springs, with six H atoms on chosen sorts of site. The learned potential PET-MAD relaxed the lowest, and r²SCAN chose among eight for a low energy, a clean gap, a small field in the channel and a usual density. The cell was aged until 47 anneals and pushes with PET-MAD proposed nothing that r²SCAN put 0.01 eV lower. r²SCAN then relaxed its atoms and its period. A real interface has many local structures, and this is only one.", "method": "Plane-wave PAW DFT in our DFT code, with waves that fade out about a cutoff of 510 eV and end at 561, the one k-point (¼, ¼, ¼) and 0.01 eV of Gaussian smearing. The meta-GGA r²SCAN and the screened hybrid HSE06 each relaxed all the atoms, at a fixed lattice. The learned potential PET-MAD, which knows no charge, relaxed 46 starts of the bare defect and 48 with the passivant, and proposed their forms. Rough neutral single points, and then the relaxed states' orbitals, suggested which charges could be stable with the Fermi level between about -1.6 and 2.7 eV on HSE06's scale below. No charge past ±4 was tried, nor past ±2 in a cell that differs from the clean one only by an O atom or an added H. r²SCAN relaxed the likeliest forms, and any that were built by rule, with the charge +2, +1, 0, −1 or −2 when bare and +1, 0 or −1 with the passivant. In each charge that the bare defect or the passivated one held, it also relaxed any new form among the lowest two that another learned potential found from those forms and 32 or more distortions. For the bare and the passivated defect that search had two rounds, whose starts and forms are counted together, repeats included. The second had more and other distortions, and handed up to twice as many forms to r²SCAN. HSE06 relaxed the lowest of them, and further starts. Each charge's lowest state was then solved again with a free spin and a search for lower electronic states. A charge counts only if it stays at the defect, and its periodic images are removed by this study's own solution of Komsa and Pasquarello's model for layered dielectrics. The single points are only of the charges that HSE06 holds. So small a cell can't show a shallow level. A layer's band edges are calculated apart, in the same functional on a k-mesh, and lined up by the potential at its inner atoms. They are the bulk material's, and lack a thin layer's confinement, though a monolayer's are those of the lone sheet. A crystal's have r²SCAN's shift from spin–orbit coupling, which nothing else has, and a glass's lie in the tails of its bands. No energy has vibrations or temperature.", "known_errors": "Against 10 measured activation energies of H₂'s reaction with dangling bonds and of the H's loss, with zero-point terms, HSE06 was 0.35 eV off on average (16% of their size). That missed our marks, but beat predicting no change between like cases. The others' mean misses were: HISS 0.36 eV (17%), r²SCAN 0.39 eV (18%). At the Si and Ge of a channel, its barriers counted from H₂ in the gas were on average 0.33 eV too low (21%), and its energies to free an H atom 0.48 eV too high (18%). Some of the measured barriers count from H₂ dissolved in the oxide, which could move that first error by 0.1 eV (6%) either way. Those are all in Si, SiGe, SiC or SiO₂, and no other material's, passivant's or step's energy was checked. r²SCAN's anharmonic X–H stretches were on average 2.6% from 12 measured ones, some of them on free surfaces. That failed our check, as it did no better between like cases than predicting no change. Against 10 measured levels of dangling bonds at Si and SiC under SiO₂, HSE06 was 0.58 eV off on average (28% of the gap). That failed our check, as it did no better between like cases than predicting no change. On Si its +1/0 levels were on average 0.31 eV too low (28%), and its 0/−1 levels 0.13 eV too high (12%). On SiC those of a C adatom over a second-layer C, which may not be the measured centre, were 2.01 eV too high (62%). Against 46 measured levels of main-group defects in bulk crystals, placed in the middle of such stacks' channels, HSE06 gave a value for 43, and was 0.13 eV off on average (7% of the gap). That missed our marks, but beat predicting no change between like cases. Against 24 measured levels of transition metals placed likewise, HSE06 was 0.18 eV off on average (13% of the gap). That passed our check. Against 9 measured levels in insulators, which are less surely assigned, HSE06 gave a value for 7, and was 0.54 eV off on average (8% of the insulator's calculated gap), mostly too low. That missed our marks, but beat predicting no change between like cases. Against 36 measured valence offsets at insulators, HSE06 was 0.73 eV off on average (36% of their size), mostly too low. That missed our marks, but beat predicting no change between like cases. HSE06's isotropic hyperfine couplings were a median of 22% from 9 measured ones. That missed our marks, but beat predicting no change between like cases. This stack's HSE06 barrier for holes from Si into amorphous SiO₂, as a mean over its interfaces, is 0.73 eV (16%) under the median of 4 laboratories' measurements. This stack's HSE06 barrier for electrons from the valence edge of Si into amorphous SiO₂, as a mean over its interfaces, is 0.51 eV (12%) under the median of 2 laboratories' measurements. A 4×4 k-mesh moved r²SCAN's formation energies of seven defects by up to 0.03 eV (about 1%) in a stack on Si that is 12 Å wide, and a Si vacancy's by 0.18 eV (about 5%) in one of 11 Å. The search for forms had one round unless the method says two, and it can miss a lower one, above all in a glass. After one round, a harder search put some charge over 0.1 eV lower in r²SCAN in 18 of 70 random defects, by 0.55 eV on average (19% of those formation energies) and up to 1.3. After two, a third round did so in 8 of 50 others, by 0.47 eV on average (23% of those formation energies) and up to 1.0. A state with fewer than two unpaired electrons had our DFT code's light search for lower electronic states, and its standard one lowered none of 180 such states. In 139 defects, VASP's r²SCAN levels on the same structures differed by 0.02 eV on average (0.8% of the first layer's HSE06 gap). In 73 cases drawn at random, a wider search from another seed found a passivated form over 0.1 eV lower in r²SCAN for 21, by up to 3.44 eV (74% of its binding energy). In 69 cases, VASP's r²SCAN binding energy on the same structures differed by 0.03 eV on average (0.5%).", "notes": ["In HSE06's charge 0 the passivant has left the defect's own atoms, and bonds to Si120.", "The lone interstitial: In HSE06's charge +1 it brings the new bonds Si74–F258 and Si85–F258. In HSE06's charge −1 it brings the new bond Si54–F258.", "Bare: Other charges were tried only in r²SCAN, which gave none that HSE06 took up. This cell can't show a shallow level.", "The interstitial F that some binding energies count from isn't at the named place in every charge. In HSE06 its charge −1 lies 8.9 Å into the Si."], "conventions": "Edges, levels and orbitals count from each functional's own valence edge of Si, where that layer comes nearest to the bare defect, though a lone interstitial inside that layer counts from the edge at its own place. A built-in field makes that edge vary with depth, which moves any energy that changes the charge. A binding energy is what it takes to remove the passivant, and a reaction energy is negative where passivation gives energy off. An energy at an edge or at mid-gap has the Fermi level there in Si, and each defect in its lowest held charge. Atoms keep their numbers in the clean stack, added ones follow those, and z runs across the layers. Each near atom is at its periodic image nearest the defect, so a bond may cross the cell's edge. An IAO charge is an atom's charge in our DFT code's intrinsic atomic orbitals.", "band_edges_eV": {"HSE06": {"Si": {"valence": 0.0, "conduction": 1.13}, "amorphous SiO₂": {"valence": -3.76, "conduction": 3.71}}, "HISS": {"Si": {"valence": 0.0, "conduction": 1.41}, "amorphous SiO₂": {"valence": -4.24, "conduction": 4.3}}, "TASK": {"Si": {"valence": 0.0, "conduction": 1.0}, "amorphous SiO₂": {"valence": -3.48, "conduction": 5.02}}, "r²SCAN": {"Si": {"valence": 0.0, "conduction": 0.76}, "amorphous SiO₂": {"valence": -3.16, "conduction": 3.2}}, "G₀W₀ from HSE06, in the bulk crystal, on HSE06's scale, with no like correction to the defect's levels": {"known_error": "G₀W₀'s edges aren't shown to be better than the hybrids'. It has no vertex terms or vibrations, its gap of Si is 1.41 eV, or 26% over the 1.12 measured at room temperature, and a start from r²SCAN made seven crystals' gaps 6 to 15% narrower.", "Si": {"valence": -0.55, "conduction": 0.86}}}, "binding_energy_eV": {"against a free F atom": {"with both in charge 0": {"HSE06": 3.72, "HISS": 3.88, "r²SCAN": 4.04}, "at the valence edge": {"HSE06": 4.51, "HISS": 4.86, "r²SCAN": 4.49}, "at mid-gap": {"HSE06": 3.95, "HISS": 4.16, "r²SCAN": 4.11}, "at the conduction edge": {"HSE06": 4.15, "HISS": 4.24, "r²SCAN": 4.33}}, "against interstitial F, as found at one place 7.2 Å into the Si": {"at the valence edge, where HSE06 gives that the charge +1": {"HSE06": 1.42, "r²SCAN": 1.43}, "at mid-gap, where HSE06 gives that the charge +1": {"HSE06": 1.42, "r²SCAN": 1.43}, "at the conduction edge, where HSE06 gives that the charge −1": {"HSE06": 1.46, "r²SCAN": 1.54}}}, "reaction_energy_at_mid-gap_eV": {"exchanging atoms with F₂ molecules": {"HSE06": -3.17, "HISS": -3.51, "r²SCAN": -3.25}, "from HF, giving off 1/2 H₂": {"HSE06": -0.27, "HISS": -0.47, "r²SCAN": -0.44}}, "effect on the gap of Si": {"bare, it is neutral across the gap; with the passivant, it has a deep level in the gap": ["HSE06", "HISS", "TASK", "r²SCAN"]}, "lowest_held_charges_as_the_Fermi_level_rises_through_that_gap": {"bare": {"HSE06": ["0"], "HISS": ["0"], "TASK": ["0"], "r²SCAN": ["0"]}, "passivated": {"HSE06": ["+1", "−1"], "HISS": ["+1", "0", "−1"], "TASK": ["+1", "−1"], "r²SCAN": ["+1", "0", "−1"]}}, "charge_transition_levels_eV": {"bare": "No deep level was found.", "passivated": {"+1/0, which are never the lowest together in HSE06": {"HSE06": 0.79, "HISS": 0.98, "TASK": 0.46, "r²SCAN": 0.45}, "+1/−1": {"HSE06": 0.74, "HISS": 1.02, "TASK": 0.4, "r²SCAN": 0.46}, "0/−1, which are never the lowest together in HSE06": {"HSE06": 0.7, "HISS": 1.05, "TASK": 0.34, "r²SCAN": 0.47}}}, "agreement_of_the_functionals": {"spread_of_the_binding_energy_at_mid-gap": "0.21 eV, or 5% of HSE06's binding energy", "all_give_the_reaction_with_the_elements_one_sign": true}, "bare_at_mid-gap_in_HSE06": [{"charge": "0", "net_spin_moment_mu_B": 0, "atoms": [{"atom": "Si5", "bonds_angstrom": {"O226": 1.641, "Si111": 2.443, "Si128": 2.445, "Si120": 2.478}, "bond_angles_degrees": [98.3, 110.1, 110.7, 111.8, 112.5, 112.8], "iao_charge": 0.57, "iao_charge_in_the_clean_stack": 1.03}, {"atom": "Si128", "bonds_angstrom": {"Si131": 2.334, "Si119": 2.346, "Si114": 2.385, "Si5": 2.445}, "bond_angles_degrees": [94.9, 98.4, 105.4, 108.9, 113.0, 136.3], "iao_charge": -0.15, "iao_charge_in_the_clean_stack": 0.49}], "distances_across_the_defect_angstrom": {"Si5–Si128": 2.45}, "new_bonds_angstrom": {"Si5–Si128": 2.45}, "largest_move_of_a_host_atom_angstrom": {"within 5 Å": 0.74, "beyond": 0.49}, "included_correction_for_periodic_images_eV": 0.0}], "passivated_in_HSE06": [{"charge": "+1", "net_spin_moment_mu_B": 0, "atoms": [{"atom": "F258", "bonds_angstrom": {"Si120": 1.749, "Si5": 1.84}, "bond_angles_degrees": [145.3], "iao_charge": -0.46}, {"atom": "Si5", "bonds_angstrom": {"O226": 1.607, "F258": 1.84, "Si111": 2.372, "Si128": 2.395}, "bond_angles_degrees": [87.9, 107.7, 108.7, 111.7, 119.1, 119.3], "iao_charge": 0.99, "iao_charge_in_the_clean_stack": 1.03}, {"atom": "Si128", "bonds_angstrom": {"Si131": 2.336, "Si119": 2.362, "Si114": 2.365, "Si5": 2.395}, "bond_angles_degrees": [98.2, 101.1, 105.3, 108.9, 113.9, 129.2], "iao_charge": -0.16, "iao_charge_in_the_clean_stack": 0.49}, {"atom": "Si120", "bonds_angstrom": {"O256": 1.638, "F258": 1.749, "Si109": 2.333, "Si107": 2.342}, "bond_angles_degrees": [95.1, 102.5, 107.3, 112.8, 115.4, 120.0], "iao_charge": 0.99, "iao_charge_in_the_clean_stack": 0.48}], "distances_across_the_defect_angstrom": {"Si5–Si128": 2.39}, "new_bonds_angstrom": {"Si5–Si128": 2.39, "Si5–F258": 1.84, "Si120–F258": 1.75}, "broken_bonds_angstrom": {"Si5–Si120": 3.43}, "largest_move_of_a_host_atom_angstrom": {"within 5 Å": 0.86, "beyond": 0.56}, "localised_orbitals": [{"eV": 1.22, "spin": "both", "filling": 0.0, "share_on_the_near_atoms": 0.44, "largest_shares": {"Si5": 0.12, "Si128": 0.06, "Si127": 0.04, "Si119": 0.04}}], "included_correction_for_periodic_images_eV": 0.08, "near_atoms_angstrom": {"F258": [-0.74, 0.47, -0.46], "Si5": [1.04, 0.34, 0.01], "O226": [0.62, 0.83, 1.49], "Si128": [1.71, -1.93, -0.33], "Si120": [-1.88, 0.45, -1.78], "Si153": [-0.45, 1.86, 2.17], "O215": [-1.97, 1.31, 2.02], "Si111": [2.4, 1.75, -1.32], "Si119": [-0.08, -2.95, -1.48], "Si109": [-0.8, -1.26, -2.95], "O256": [-3.28, 0.02, -1.04], "O211": [-0.38, 3.3, 1.43], "Si102": [2.93, 0.13, -2.95], "Si107": [-1.96, 2.61, -2.68], "Si114": [3.65, -1.63, -1.65], "Si133": [-3.54, 1.79, 2.03], "Si131": [2.59, -3.45, 1.21], "O191": [1.68, -3.6, 2.53], "O221": [4.04, -2.89, 1.7]}}, {"charge": "0", "net_spin_moment_mu_B": 1, "atoms": [{"atom": "F258", "bonds_angstrom": {"Si120": 1.596}, "iao_charge": -0.54}, {"atom": "Si5", "bonds_angstrom": {"O226": 1.626, "Si128": 2.323, "Si111": 2.344}, "bond_angles_degrees": [114.0, 120.9, 123.5], "iao_charge": 0.57, "iao_charge_in_the_clean_stack": 1.03}, {"atom": "Si128", "bonds_angstrom": {"Si131": 2.322, "Si5": 2.323, "Si114": 2.353, "Si119": 2.357}, "bond_angles_degrees": [94.5, 98.1, 109.6, 114.3, 117.7, 119.8], "iao_charge": -0.13, "iao_charge_in_the_clean_stack": 0.49}, {"atom": "Si120", "bonds_angstrom": {"F258": 1.596, "O256": 1.643, "Si107": 2.345, "Si109": 2.357}, "bond_angles_degrees": [102.4, 104.5, 107.2, 112.7, 113.5, 115.1], "iao_charge": 1.09, "iao_charge_in_the_clean_stack": 0.48}], "distances_across_the_defect_angstrom": {"Si5–Si128": 2.32}, "new_bonds_angstrom": {"Si5–Si128": 2.32, "Si120–F258": 1.6}, "broken_bonds_angstrom": {"Si5–Si120": 3.98}, "largest_move_of_a_host_atom_angstrom": {"within 5 Å": 1.27, "beyond": 0.63}, "hirshfeld_spins": {"Si5": 0.45, "Si128": 0.07}, "hyperfine_couplings_MHz": [{"atom": "Si5", "isotope": "Si-29", "isotropic": -223.7, "principal_values": [-341.1, -165.9, -164.1]}, {"atom": "Si119", "isotope": "Si-29", "isotropic": -80.9, "principal_values": [-92.4, -75.7, -74.7]}, {"atom": "F258", "isotope": "F-19", "isotropic": 40.2, "principal_values": [26.9, 28.0, 65.7]}, {"atom": "Si128", "isotope": "Si-29", "isotropic": -50.2, "principal_values": [-56.4, -49.8, -44.3]}], "localised_orbitals": [{"eV": 0.28, "spin": "up", "filling": 1.0, "share_on_the_near_atoms": 0.7, "largest_shares": {"Si5": 0.39, "Si128": 0.07, "Si111": 0.06}}], "included_correction_for_periodic_images_eV": 0.0}, {"charge": "−1", "net_spin_moment_mu_B": 0, "atoms": [{"atom": "F258", "bonds_angstrom": {"Si5": 1.639}, "iao_charge": -0.57}, {"atom": "Si5", "bonds_angstrom": {"O226": 1.635, "F258": 1.639, "Si128": 2.415, "Si120": 2.417}, "bond_angles_degrees": [91.8, 93.9, 98.7, 118.7, 119.0, 120.3], "iao_charge": 1.0, "iao_charge_in_the_clean_stack": 1.03}, {"atom": "Si128", "bonds_angstrom": {"Si131": 2.326, "Si119": 2.35, "Si114": 2.374, "Si5": 2.415}, "bond_angles_degrees": [88.7, 96.6, 105.5, 113.6, 125.3, 126.0], "iao_charge": -0.15, "iao_charge_in_the_clean_stack": 0.49}, {"atom": "Si111", "bonds_angstrom": {"Si102": 2.35, "Si101": 2.413, "Si127": 2.429}, "bond_angles_degrees": [92.5, 100.3, 112.9], "iao_charge": -0.28, "iao_charge_in_the_clean_stack": -0.12}], "distances_across_the_defect_angstrom": {"Si5–Si128": 2.42}, "new_bonds_angstrom": {"Si5–Si128": 2.42, "Si5–F258": 1.64}, "broken_bonds_angstrom": {"Si5–Si111": 3.09}, "largest_move_of_a_host_atom_angstrom": {"within 5 Å": 0.97, "beyond": 0.51}, "included_correction_for_periodic_images_eV": 0.05}], "higher_forms_with_the_passivant": {"charge +1": {"r²SCAN": [{"eV_higher": 0.34, "net_spin_moment_mu_B": 0, "new_bonds_angstrom": {"Si5–F258": 1.81, "Si128–F258": 1.81}}, {"eV_higher": 0.39, "net_spin_moment_mu_B": 0, "new_bonds_angstrom": {"Si5–Si128": 2.42, "Si128–F258": 1.83, "Si131–F258": 1.75}, "broken_bonds_angstrom": {"Si128–Si131": 3.22}}, {"eV_higher": 0.46, "net_spin_moment_mu_B": 0, "new_bonds_angstrom": {"Si5–Si128": 2.44, "Si5–F258": 1.79, "Si111–F258": 1.82}, "broken_bonds_angstrom": {"Si5–Si111": 3.46}}, {"eV_higher": 0.84, "net_spin_moment_mu_B": 0, "new_bonds_angstrom": {"Si5–Si128": 2.43, "Si5–F258": 1.6}, "broken_bonds_angstrom": {"Si5–Si111": 3.97}}]}, "charge 0": {"HSE06": [{"eV_higher": 0.1, "net_spin_moment_mu_B": 1, "new_bonds_angstrom": {"Si5–Si128": 2.42, "Si5–F258": 1.61}, "broken_bonds_angstrom": {"Si5–Si111": 3.73}}], "r²SCAN": [{"eV_higher": 0.1, "net_spin_moment_mu_B": 1, "new_bonds_angstrom": {"Si5–Si128": 2.42, "Si5–F258": 1.61}, "broken_bonds_angstrom": {"Si5–Si111": 3.74}}, {"eV_higher": 0.32, "net_spin_moment_mu_B": 1, "new_bonds_angstrom": {"Si5–F258": 1.62}}, {"eV_higher": 0.54, "net_spin_moment_mu_B": 1, "new_bonds_angstrom": {"Si5–Si128": 2.31, "Si131–F258": 1.61}, "broken_bonds_angstrom": {"Si128–Si131": 3.56}}, {"eV_higher": 0.67, "net_spin_moment_mu_B": 1, "new_bonds_angstrom": {"Si128–F258": 1.63}}]}, "charge −1": {"HSE06": [{"eV_higher": 0.07, "net_spin_moment_mu_B": 0, "new_bonds_angstrom": {"Si5–Si128": 2.45, "Si120–F258": 1.68}}], "r²SCAN": [{"eV_higher": 0.07, "net_spin_moment_mu_B": 0, "new_bonds_angstrom": {"Si5–Si128": 2.46, "Si120–F258": 1.69}}, {"eV_higher": 0.3, "net_spin_moment_mu_B": 0, "new_bonds_angstrom": {"Si5–Si128": 2.36, "Si5–F258": 1.65}, "broken_bonds_angstrom": {"Si5–Si120": 3.46}}, {"eV_higher": 0.56, "net_spin_moment_mu_B": 0, "new_bonds_angstrom": {"Si5–Si128": 2.35, "Si120–F258": 1.59}, "broken_bonds_angstrom": {"Si5–Si120": 4.33}}, {"eV_higher": 1.1, "net_spin_moment_mu_B": 0, "new_bonds_angstrom": {"Si5–Si128": 2.27, "Si131–F258": 1.6}, "broken_bonds_angstrom": {"Si128–Si131": 3.67}}, {"eV_higher": 1.26, "net_spin_moment_mu_B": 0, "new_bonds_angstrom": {"Si128–F258": 1.62}}]}}, "run_times": ["r²SCAN relaxation in our DFT code, 58 runs (256 to 258 atoms): 60 to 712 s each on 16 vCPUs (AMD EPYC, AMD EPYC 9755, Intel Xeon, Intel Xeon 6975P-C).", "search of the defect's forms with the learned potential PET-MAD, 6 runs (256 to 258 atoms): 262 to 534 s each on 16 vCPUs (AMD EPYC).", "r²SCAN single point with a search for lower states in our DFT code, 7 runs (256 to 258 atoms): 96 to 438 s each on 16 vCPUs (AMD EPYC, Intel Xeon).", "r²SCAN rough single points on the proposed forms in our DFT code, 9 runs (256 to 258 atoms): 23 to 150 s each on 16 vCPUs (AMD EPYC, AMD EPYC 9755, Intel Xeon).", "relaxations with a learned potential, and not DFT, 12 runs (256 to 258 atoms): 4 to 13 s each on one shared H100.", "HSE06 relaxation in our DFT code (257 atoms): 22 s on one H200.", "HSE06 single point with a search for lower states in our DFT code (257 atoms): 37 s on one H200.", "HSE06 relaxation in our DFT code, 11 runs (256 to 258 atoms): 215 to 2,339 s each on 16 vCPUs (AMD EPYC, Intel Xeon, Intel Xeon Platinum 8259CL).", "HSE06 single point with a search for lower states in our DFT code, 7 runs (256 to 258 atoms): 448 to 1,824 s each on 32 vCPUs (AMD EPYC, Intel Xeon).", "HISS single point with a search for lower states in our DFT code, 4 runs (256 to 257 atoms): 455 to 623 s each on 32 vCPUs (AMD EPYC).", "HISS single point with a search for lower states in our DFT code (257 atoms): 46 s on one H200.", "TASK single point with a search for lower states in our DFT code, 5 runs (256 to 257 atoms): 110 to 218 s each on 16 vCPUs (AMD EPYC, Intel Xeon 6975P-C)."]}